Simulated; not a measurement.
{"formula": "La12ZnAl3", "space_group": "P4/mmm", "property": "Bader charges", "method": {"name": "r²SCAN, with Bader's analysis of the density", "program": "our DFT code", "known_error": "In our tests on over 100 crystals, our DFT code's and VASP's mean charges of an element differed by 0.01 e in the median, and by about 0.3 e at most, in perchlorates, where our DFT code's match a calculation with all the electrons."}, "notes": ["Sites are numbered by element in the order of the structure's list, and are given only where an element's atoms differ by 0.05 e or more.", "A Bader charge is not an oxidation state: in a salt it's usually smaller, and in an alloy it also counts how the atoms share the space.", "Our own script averages the atoms' charges, and gives any maximum of the density on a bond between two like atoms of a non-metal or metalloid to those atoms.", "Electrons between the atoms, as in an electride, count as an atom's unless the density has a maximum there."], "values": {"mean_charges_e": {"La": 0.51, "Zn": -1.36, "Al": -1.58}, "charges_of_unlike_sites_e": {"La1": 0.45, "La2": 0.52, "La3": 0.52, "La4": 0.49, "La5": 0.53}, "mean_basin_volumes_Å3": {"La": 29.4, "Zn": 32.3, "Al": 36.1}}, "structure": {"cell": {"a": 4.988, "c": 19.835}, "sites": [["La", "1a", 0, 0, 0], ["La", "1b", 0, 0, 0.5], ["La", "2g", 0, 0, 0.2471], ["La", "4i", 0, 0.5, 0.1245], ["La", "4i", 0, 0.5, 0.3744], ["Zn", "1c", 0.5, 0.5, 0], ["Al", "1d", 0.5, 0.5, 0.5], ["Al", "2h", 0.5, 0.5, 0.248]], "relaxed_in": "r²SCAN", "starting_structure": "a calculated one from the Alexandria database"}, "ground_state": {"method": "r²SCAN", "program": "our DFT code", "energy_above_hull_meV_per_atom": 53, "magnetic_order": "none"}, "run_times": {"this_property": ["Our DFT code, r²SCAN single point with Bader charges (16 atoms, 484 k-points): 23 s on 16 vCPUs (AMD EPYC)."]}}